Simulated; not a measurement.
{"formula": "VNi2Rh6", "space_group": "C2/m", "property": "magnetic moments under pressure", "method": {"name": "r²SCAN, from cells of slightly less and more volume with the shape and atoms relaxed, at 0 K", "program": "dft", "known_error": "In our tests of r²SCAN on three strongly magnetic metals, the net moment's fall with pressure was within 12% of the measured one in two of them, but three times too small in YFe₂, and in 29 crystals whose d ln m/d ln V was 1 or more, another meta-GGA found no magnetic order in half, and typically differed by a factor of two in the rest."}, "notes": ["The remaining notes are on the crystal's structure and ground state.", "r²SCAN can give a metal moments that are too large, or that the real one lacks, and can choose the wrong order."], "caution": "The crystal's structure or ground state is in some doubt; see the notes after the results.", "values": {"log_moment_slope_with_log_volume": 9.11, "hydrostatic_bulk_modulus_GPa": 247}, "structure": {"cell": {"a": 8.263, "b": 3.761, "c": 7.854, "beta": 106.79}, "sites": [["V", "2a", 0, 0, 0], ["Ni", "4i", 0.331, 0, 0.7799], ["Rh", "4i", 0.0048, 0, 0.3245], ["Rh", "4i", 0.3346, 0, 0.4464], ["Rh", "4i", 0.3366, 0, 0.1088]], "relaxed_in": "r²SCAN", "starting_structure": "a calculated one from the Alexandria database"}, "ground_state": {"method": "r²SCAN", "program": "dft", "energy_above_hull_meV_per_atom": 50, "magnetic_order": "ferrimagnetic", "kind_of_order_is_decided_in_this_method": false}, "notes_on_the_results": {"notes": ["With 2% less and more volume (steps of 0.02 in ln V), and the shape and atoms relaxed, in the same magnetic order, the pressure changes by +5.22 and −4.66 GPa, which is a bulk modulus of 247 GPa. Each 1% of volume changes a by 0.33%, b by 0.34% and c by 0.32%, and the angles too.", "The integral of the spin density's size, which is 0.38 μB per atom, changes by −17.29% when squeezed and by +19.15% when stretched, so d ln m/d ln V is 9.11. The net moment changes by −0.325 and +0.344 μB per formula unit.", "The remaining notes are on the crystal's structure and ground state.", "The magnetic order is undecided, since the lowest states are too close to rank with confidence."]}, "run_times": {"this_property": ["r²SCAN relaxation in a fixed cell, 7 runs (9 atoms, 768 k-points, spin-polarised): from 41 s (3 steps) to 75 s (4 steps) on 16 vCPUs (Intel Xeon), summing to 6.5 min."]}}